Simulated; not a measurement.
{"formula": "CuMgInTe3", "space_group": "Cm", "property": "surface energy and band edges", "of": {"face": "(2 0 -1)", "terminations": ["half a plane of Mg, with Te at 1.47 Å beneath it as cut", "half a plane of Mg, with Te at 0.28 Å beneath it as cut"]}, "method": {"name": "r²SCAN+rVV10 on a slab", "program": "dft"}, "notes": ["The cut leaves half of one plane on each side, and a face that ends in a whole plane can have very different values.", "The cut breaks 6.1 Mg–Te (2.77 to 2.82 Å) and 3.1 Cu–Te (2.60 Å) bonds per nm², for the two new faces together.", "The slab's two sides differ, so its energy and stress are their means, and any pair of numbers is in the order of the terminations.", "The slab is bare and stoichiometric. A learned potential (PET-OMat) chose its cut.", "The values leave out spin–orbit coupling.", "The remaining notes are on the crystal's structure and ground state.", "r²SCAN+rVV10 puts Cu's and Ag's filled d levels too high, so such a compound's gap is typically 0.6 to 1.1 eV too narrow, and can close.", "With spin–orbit coupling a gap in r²SCAN+rVV10 is usually too narrow, so it needn't be nearer the real one than the gap without."], "caution": "Some of these results are doubtful; see the notes after them.", "values": {"mean_surface_energy_J_per_m2": null, "ionisation_energy_eV": null, "electron_affinity_eV": null}, "structure": {"cell": {"a": 14.748, "b": 4.443, "c": 6.277, "beta": 115.18}, "sites": [["Cu", "2a", 0, 0, 0], ["Mg", "2a", 0.3384, 0, 0.3245], ["In", "2a", 0.6631, 0, 0.6373], ["Te", "2a", 0.1572, 0, 0.9131], ["Te", "2a", 0.4985, 0, 0.2042], ["Te", "2a", 0.8448, 0, 0.5957]], "relaxed_in": "r²SCAN+rVV10", "starting_structure": "a calculated one, made by putting other elements into a structure from the Materials Project or the Crystallography Open Database and relaxing it with the learned potential PET-OMat", "slab": {"atoms": 48, "thickness_A": 22.7, "surface_cell": {"a": 7.7, "b": 8.89, "gamma": 106.8}}}, "ground_state": {"method": "r²SCAN+rVV10", "program": "dft", "energy_above_hull_meV_per_atom": 27, "magnetic_order": "none"}, "notes_on_the_results": {"notes": ["As cut, the slab has an electric field inside, from a polar cut or from charge that passes between its sides, and it wasn't relaxed. Another termination of this face needn't have one. Such a field tilts a slab's levels, and makes its energy depend on its thickness. So its figures are unreliable, and none is given as a value."], "on_the_method": {"known_error": "None applies, since it gives no value."}}, "run_times": {"this_property": ["The learned potential PET-OMat, first guess at the structure, which DFT may not use (6 atoms): 10 s on 4 vCPUs (AMD EPYC).", "The learned potential PET-OMat, screening and relaxations of candidate slabs, 5 runs (at most 128 atoms): from 32 s (1 face) to 5.6 min (15 faces) on 16 vCPUs (AMD EPYC), summing to 9.0 min.", "r²SCAN+rVV10 relaxation in a fixed cell (30 atoms, 8 k-points, cell with vacuum, 5 steps): 4.3 min on 4 vCPUs (Intel Xeon).", "r²SCAN+rVV10 relaxation in a fixed cell (48 atoms, 8 k-points, cell with vacuum, 6 steps): 2.0 min on 16 vCPUs (AMD EPYC).", "r²SCAN+rVV10 single point, 6 runs: from 25 s (6 atoms, 168 k-points) to 3.6 min (6 atoms, 1,170 k-points) on 4 vCPUs, summing to 6.8 min.", "r²SCAN+rVV10 single point, 24 runs: from 13 s (12 atoms, 96 k-points) to 7.0 min (72 atoms, 40 k-points, cell with vacuum) on 16 vCPUs (AMD EPYC), summing to 41 min.", "r²SCAN+rVV10 single point with band energies (48 atoms, 15 k-points, bands at 17 k-points, cell with vacuum): 2.6 min on 16 vCPUs (AMD EPYC).", "r²SCAN+rVV10 single point with band energies, 2 runs (6 atoms, bands at 1 k-point): 10 s (72 k-points) and 13 s (135 k-points) on 4 vCPUs (AMD EPYC).", "HSE06 single point with band energies (6 atoms, 72 k-points, bands at 3 k-points): 27 s on 16 vCPUs (Intel Xeon).", "HSE06 single point (30 atoms, 6 k-points, cell with vacuum): 23 min on 16 vCPUs (AMD EPYC).", "Together these used 22 vCPU-hours.", "These runs were for 8 cuts of its faces together."]}}